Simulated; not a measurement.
{"series": "A molecule parts over two of the surface's atoms (the proton's relay: none; the surface: amorphous Al₂O₃ with 7.2 OH per nm²; the atoms to which its halves are drawn: Al and O)", "what_changes": "the etchant", "about": "These values are gathered from the members' own records, and the series may have further members that aren't given here. A pair of members is compared in the methods that have both. The methods disagree on it if two put it in opposite orders, each by more than any stated margin, and it's otherwise too close to tell if one is within that margin. Signs are counted likewise. A percentage is null where the mean size is within the margin. Agreement between methods doesn't show that they're right.", "quantities": [{"quantity": "the adsorption energy, in eV", "methods_and_checks": ["Plane-wave PAW DFT on slabs in the DFT code, with no zero-point terms. A learned potential proposed the structures, r²SCAN+rVV10 converged them, and any other method is a single point on those. This sort of step hasn't been checked against measurements. Where 17 saddles from the same search were set against experiments, mostly for small molecules on silicon and metals, r²SCAN+rVV10's energy from the gas was off by 0.38 eV on average (70% of their mean size), and too low in 16. RPBE has no dispersion term, so can put a state that dispersion binds, as it does a large adsorbed molecule, far too high. The methods' agreement is therefore also counted without it."], "members": [{"member": "HBr", "note": "Its own record lists a doubt.", "r²SCAN+rVV10": -0.52, "HSE06-D3(BJ)": -0.54, "rev-vdW-DF2": -0.47, "RPBE": -0.02, "ωB97M-V": -0.44}, {"member": "HCl", "note": "Its own record lists a doubt.", "r²SCAN+rVV10": -0.53, "HSE06-D3(BJ)": -0.53, "rev-vdW-DF2": -0.48, "RPBE": -0.09, "ωB97M-V": -0.46}, {"member": "HF", "note": "Its own record lists a doubt.", "r²SCAN+rVV10": -0.99, "HSE06-D3(BJ)": -0.95, "rev-vdW-DF2": -0.9, "RPBE": -0.62, "ωB97M-V": -0.9}], "agreement": {"margin": 0.03, "all methods but RPBE": {"on_each_member's_sign": {"agree": 3, "disagree": 0}, "on_each_pair's_order": {"agree": 2, "disagree": 0, "too_close_to_tell": 1}}, "all methods": {"on_each_member's_sign": {"agree": 2, "disagree": 0, "too_close_to_tell": 1}, "on_each_pair's_order": {"agree": 2, "disagree": 0, "too_close_to_tell": 1}}, "HSE06-D3(BJ) against r²SCAN+rVV10": {"on_each_member's_sign": {"agree": 3, "disagree": 0}, "on_each_pair's_order": {"agree": 2, "disagree": 0, "too_close_to_tell": 1}, "mean_difference": 0.00667, "mean_absolute_difference_as_percent_of_the_mean_size": 2.9, "mean_absolute_difference_in_changes_between_members_as_percent_of_their_mean_size": 12.8}, "rev-vdW-DF2 against r²SCAN+rVV10": {"on_each_member's_sign": {"agree": 3, "disagree": 0}, "on_each_pair's_order": {"agree": 2, "disagree": 0, "too_close_to_tell": 1}, "mean_difference": 0.0633, "mean_absolute_difference_as_percent_of_the_mean_size": 9.3, "mean_absolute_difference_in_changes_between_members_as_percent_of_their_mean_size": 8.5}, "ωB97M-V against r²SCAN+rVV10": {"on_each_member's_sign": {"agree": 3, "disagree": 0}, "on_each_pair's_order": {"agree": 2, "disagree": 0, "too_close_to_tell": 1}, "mean_difference": 0.08, "mean_absolute_difference_as_percent_of_the_mean_size": 11.8, "mean_absolute_difference_in_changes_between_members_as_percent_of_their_mean_size": 4.3}, "RPBE against r²SCAN+rVV10": {"on_each_member's_sign": {"agree": 2, "disagree": 0, "too_close_to_tell": 1}, "on_each_pair's_order": {"agree": 2, "disagree": 0, "too_close_to_tell": 1}, "mean_difference": 0.437, "mean_absolute_difference_as_percent_of_the_mean_size": 64.2, "mean_absolute_difference_in_changes_between_members_as_percent_of_their_mean_size": 27.7}}}, {"quantity": "the reaction energy, in eV", "methods_and_checks": ["Plane-wave PAW DFT on slabs in the DFT code, with no zero-point terms. A learned potential proposed the structures, r²SCAN+rVV10 converged them, and any other method is a single point on those. This sort of step hasn't been checked against measurements. Where 17 saddles from the same search were set against experiments, mostly for small molecules on silicon and metals, r²SCAN+rVV10's energy from the gas was off by 0.38 eV on average (70% of their mean size), and too low in 16. RPBE has no dispersion term, so can put a state that dispersion binds, as it does a large adsorbed molecule, far too high. The methods' agreement is therefore also counted without it."], "members": [{"member": "HBr", "note": "Its own record lists a doubt. Its path ends as Br (held as an anion, with a Bader charge of -0.7, near the surface but with no covalent bond to it) + H (on 1 OH). It's to the lowest product found, which is at another bond or site than the path. The path's own is -0.57 eV in r²SCAN+rVV10.", "r²SCAN+rVV10": -1.12, "HSE06-D3(BJ)": -1.13, "rev-vdW-DF2": -1.02, "RPBE": -0.66, "ωB97M-V": -1.12}, {"member": "HCl", "note": "Its own record lists a doubt. Its path ends as Cl (held as an anion, with a Bader charge of -0.8, near the surface but with no covalent bond to it) + H (on 1 OH), with the surface's O69–H108 formed, and O79–H108 parted.", "r²SCAN+rVV10": -1.33, "HSE06-D3(BJ)": -1.35, "rev-vdW-DF2": -1.1, "RPBE": -0.51, "ωB97M-V": -1.31}, {"member": "HF", "note": "Its own record lists a doubt. Its path ends as F (on 1 Al) + H (on 1 O). It's to the lowest product found, which is at another bond or site than the path. The path's own is -1.06 eV in r²SCAN+rVV10.", "r²SCAN+rVV10": -1.33, "HSE06-D3(BJ)": -1.16, "rev-vdW-DF2": -1.24, "RPBE": -0.96, "ωB97M-V": -1.29}], "agreement": {"margin": 0.03, "all methods but RPBE": {"on_each_member's_sign": {"agree": 3, "disagree": 0}, "on_each_pair's_order": {"agree": 1, "disagree": 1, "too_close_to_tell": 1}}, "all methods": {"on_each_member's_sign": {"agree": 3, "disagree": 0}, "on_each_pair's_order": {"agree": 0, "disagree": 2, "too_close_to_tell": 1}}, "HSE06-D3(BJ) against r²SCAN+rVV10": {"on_each_member's_sign": {"agree": 3, "disagree": 0}, "on_each_pair's_order": {"agree": 1, "disagree": 0, "too_close_to_tell": 2}, "mean_difference": 0.0467, "mean_absolute_difference_as_percent_of_the_mean_size": 5.3, "mean_absolute_difference_in_changes_between_members_as_percent_of_their_mean_size": 90.5}, "rev-vdW-DF2 against r²SCAN+rVV10": {"on_each_member's_sign": {"agree": 3, "disagree": 0}, "on_each_pair's_order": {"agree": 2, "disagree": 0, "too_close_to_tell": 1}, "mean_difference": 0.14, "mean_absolute_difference_as_percent_of_the_mean_size": 11.1, "mean_absolute_difference_in_changes_between_members_as_percent_of_their_mean_size": 66.7}, "ωB97M-V against r²SCAN+rVV10": {"on_each_member's_sign": {"agree": 3, "disagree": 0}, "on_each_pair's_order": {"agree": 2, "disagree": 0, "too_close_to_tell": 1}, "mean_difference": 0.02, "mean_absolute_difference_as_percent_of_the_mean_size": 1.6, "mean_absolute_difference_in_changes_between_members_as_percent_of_their_mean_size": 19.0}, "RPBE against r²SCAN+rVV10": {"on_each_member's_sign": {"agree": 3, "disagree": 0}, "on_each_pair's_order": {"agree": 1, "disagree": 1, "too_close_to_tell": 1}, "mean_difference": 0.55, "mean_absolute_difference_as_percent_of_the_mean_size": 43.7, "mean_absolute_difference_in_changes_between_members_as_percent_of_their_mean_size": 214.3}}}]}